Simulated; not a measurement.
{"formula": "NaYTe4O10", "space_group": "P4_2/nbc", "property": "relaxed structure and ground state", "method": {"name": "vdW-DF2", "program": "VASP 6.6.1", "in_general": "The crystal is relaxed with density functional theory in VASP, a plane-wave PAW code, using vdW-DF2, a nonlocal van der Waals functional, with spin. DFT starts from a learned potential's guess (PET-MAD or PET-OMat) where that lies near the starting structure, and from the starting structure too where the guess goes far. A few collinear magnetic orders are tried wherever a moment survives, and the relaxation keeps the starting symmetry unless such an order lowers it. All this is at 0 K, for perfectly ordered crystals, without zero-point energy, spin–orbit coupling or a Hubbard U. VASP gives the energies, forces and stresses, and our own optimiser moves the atoms and the cell, with the stress corrected for the finite cutoff."}, "structure": {"origin_choice": 2, "cell": {"a": 9.123, "c": 14.05}, "sites": [["Na", "4c", 0.25, 0.25, 0.25], ["Y", "4a", 0.25, 0.25, 0], ["Te", "16k", 0.0357, 0.5545, 0.1227], ["O", "8j", 0.5504, 0.5504, 0.25], ["O", "16k", 0.0307, 0.127, 0.9452], ["O", "16k", 0.0933, 0.1697, 0.3722]], "relaxed_in": "vdW-DF2", "starting_structure": "a measured one from the Crystallography Open Database", "before_relaxation": {"space_group": "P4_2/nbc", "origin_choice": 2, "cell": {"a": 8.934, "c": 13.485}, "sites": [["Na", "4c", 0.25, 0.25, 0.25], ["Y", "4a", 0.25, 0.25, 0], ["Te", "16k", 0.0348, 0.5557, 0.1218], ["O", "8j", 0.5466, 0.5466, 0.25], ["O", "16k", 0.03, 0.1254, 0.9464], ["O", "16k", 0.0924, 0.1694, 0.3716]]}}, "values": {"volume_Å3_per_atom": 18.27, "density_g_per_cm3": 4.44, "formation_energy_eV_per_atom": -1.737, "band_gap_eV": 3.01, "least_direct_gap_eV": 3.01, "magnetic_order": "none"}, "measured": ["Measured at 298 K: a = 8.934 Å and c = 13.485 Å (Kim et al., Inorganic Chemistry, 2014; COD 4341953). The relaxed volume is 8.6% larger. In the measured cell, the relaxed fractional coordinates put every atom within 0.05 Å of its measured place."], "notes_on_the_results": {"notes": ["Relaxed NaYTe₄O₁₀: space group P4_2/nbc, 64 atoms in the primitive cell, 18.27 Å³ per atom, 4.44 g/cm³", "Neighbours: Na has 6 O (4 at 2.35 and 2 at 2.58 Å). Y has 8 O (4 at 2.41 and 4 at 2.42 Å). Te has 3 O (2 at 1.91 and 1 at 2.03 Å) [TeO₃ trigonal pyramid]. O1 has 2 Te at 2.03 Å (135° apart) and 1 Na at 2.58 Å. O2 has 1 Te at 1.91 Å and 1 Y at 2.42 Å. O3 has 1 Te at 1.91 Å, 1 Na at 2.35 Å and 1 Y at 2.41 Å. The shortest Na–Y distance is 3.51 Å.", "Formation energy: −1.737 eV per atom, from bcc Na (space group Im-3m), hcp Y (space group P6_3/mmc), trigonal Te (space group P3_121) and O₂ molecules.", "Magnetism: no moments survive from a start with parallel spins.", "Band gap (vdW-DF2): 3.01 eV, direct, at Γ."]}, "run_times": {"this_calculation": ["The learned potential PET-MAD, first guess at the structure, which DFT may not use (64 atoms): 19 s on 4 vCPUs (AMD EPYC).", "VASP, vdW-DF2 single point, 2 runs (64 atoms): 5.3 min (4 k-points, spin-polarised, light settings) and 11 min (36 k-points) on 32 vCPUs.", "The learned potential PET-OMat, finite-difference Hessian to precondition DFT's relaxation (64 atoms): 12 s on 4 vCPUs (AMD EPYC).", "VASP, vdW-DF2 relaxation (64 atoms, 4 k-points, 5 steps): 20 min on 32 vCPUs (Intel Xeon).", "VASP, vdW-DF2 single point with band energies (64 atoms, 8 k-points, bands at 51 k-points): 26 min on 32 vCPUs (AMD EPYC).", "Together these used 33 vCPU-hours."]}}